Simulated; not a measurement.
{"formula": "Cs2TlTiBr6", "space_group": "P-1", "property": "refractive index and optical absorption", "method": {"name": "r²SCAN+U+rVV10 by independent particles, moved to HSE06's gap, without excitons, local fields, phonons or spin–orbit coupling", "program": "dft", "known_error": "We have no test on magnets, and in our tests on 54 other crystals with direct gaps over 1.2 eV, it missed the refractive index measured below the gap by 3% on average."}, "notes": ["In a magnet one shift for all transitions is crude, and those within an ion's own shell, which colour many such crystals, are missing. If p, d or f levels of Tl form a band edge, spin–orbit coupling mixes them, which can brighten a weak or forbidden transition, though not one that parity forbids, and can shrink the spread between polarisations.", "The onsets share the error of HSE06's gap. In our tests on 44 magnetic insulators of 3d metals, HSE06 missed the measured gap, mostly an edge of absorption, by 0.7 eV on average, and was usually too wide.", "Coordinates of k are in the reciprocal axes of the conventional cell.", "The remaining notes are on the crystal's structure and ground state.", "In our tests on five chlorides and bromides, the gap in r²SCAN with a U was up to 1.5 eV too narrow.", "r²SCAN+U+rVV10 can choose the wrong magnetic order, or give one to a crystal that really has none.", "A U can give moments to a compound with one d electron that really has none, as it does the metal SrVO₃, and VO₂, whose ions really pair.", "With a U, an order of the d orbitals can distort a crystal far more than it really does."], "caution": "Some of these results are doubtful; see the notes after them.", "structure": {"cell": {"a": 7.775, "b": 7.833, "c": 7.921, "alpha": 63.24, "beta": 62.91, "gamma": 62.86}, "sites": [["Cs", "2i", 0.2475, 0.2527, 0.247], ["Tl", "1a", 0, 0, 0], ["Ti", "1h", 0.5, 0.5, 0.5], ["Br", "2i", 0.2235, 0.7215, 0.3241], ["Br", "2i", 0.2789, 0.6699, 0.7825], ["Br", "2i", 0.3259, 0.223, 0.7027]], "relaxed_in": "r²SCAN+U+rVV10 (U = 1.4 eV on Ti)", "starting_structure": "a calculated one from the Alexandria database"}, "values": {"refractive_index_at_long_wavelengths": 1.9, "electronic_permittivity": 3.62, "refractive_index_at_589_nm": 1.97, "refractive_index_at_589_nm_by_polarisation": {"at 22° from c": 1.96, "at 48° from a": 1.98, "at 55° from b": 1.99}, "birefringence_at_long_wavelengths": 0.025, "birefringence_at_589_nm": 0.028, "abbe_number": null, "onset_of_direct_absorption_at_1_per_μm_eV": 2.84, "onset_above_band_gap_eV": 0.3, "onset_of_direct_absorption_at_10_per_μm_eV": 4.05, "direct_absorption_at_589_nm_per_μm": 0, "efficiency_of_an_ideal_solar_cell_0.5_μm_thick_by_direct_absorption_percent": 3.2}, "ground_state": {"method": "r²SCAN+U+rVV10", "program": "dft", "energy_above_hull_meV_per_atom": 28, "magnetic_order": "ferromagnetic", "kind_of_order_is_decided_in_this_method": false}, "notes_on_the_results": {"notes": ["Every transition is moved up by 0.92 eV, which makes the least direct gap 2.61 eV, as in HSE06. The band gap in HSE06 is 2.54 eV, and without phonons nothing is absorbed between the two.", "The transition across r²SCAN+U+rVV10's least direct gap, at the zone-boundary point k = (0, 0, 0.5), is forbidden or nearly so: its Kane energy 2|p|²/m is under 0.01 eV. The first transition at that point whose mean Kane energy is 1 eV or more lies 1.31 eV higher.", "Some polarisation reaches 1 per μm at 2.80 eV, but from 2.93 to 3.25 eV none does, and only at 3.47 eV do they all. The first polarisation lies at 43° from b and the last at 45° from c, 77° apart. In between, the strongest absorption falls back to 0.00 per μm, at 3.08 eV.", "Up to 10 eV, the mean ε₂, smoothed by 0.1 eV, has peaks of 0.62 at 3.6 eV, 4.1 at 4.9 eV, 3.7 at 6.9 eV and 3.5 at 9.1 eV.", "The mean index rises by 0.0646 from 656 to 486 nm, for an Abbe number of 15.1, which doesn't count, since the crystal absorbs at or near those wavelengths.", "Sunlight (AM1.5G) offers 5.7 mA/cm² above the band gap of 2.54 eV, of which a film 500 nm thick on a mirror, with no reflection at its front, absorbs 1.6 by direct transitions. With only the radiative loss of a perfect absorber with that gap, a film's efficiency would be 3.2%.", "A weaker band lies below the main absorption, and the onset at 1 per μm may be either's.", "The remaining notes are on the crystal's structure and ground state.", "The crystal's relaxation moved far from the starting structure.", "The crystal's relaxation began in space group Fm-3m with 10 atoms in the primitive cell, and didn't keep that symmetry.", "The magnetic order is undecided, since the lowest states are too close to rank with confidence. The spins lie 7.8 Å or more apart and hardly couple, so they would be paramagnetic at all but the lowest temperatures.", "The gap depends on the order: in r²SCAN+U+rVV10 and on the same k-points, another state, with opposed spins and no net moment, has a gap that is 0.11 eV wider."]}, "run_times": {"this_property": ["HSE06 single point with band energies (10 atoms, 3×3×3 k-mesh, bands at 8 k-points, spin-polarised): 64 s on 16 vCPUs (Intel Xeon).", "r²SCAN+U+rVV10 single point with independent-particle optics (10 atoms, 144 k-points, 72-point k-mesh for the optics, 110 bands, k·p interpolation between the k-points, spin-polarised): 2.3 min on 16 vCPUs (Intel Xeon).", "r²SCAN+U+rVV10 single point with independent-particle optics (10 atoms, 144 k-points, 1 k-point for the optics, 27 empty bands, spin-polarised): 2.0 min on 16 vCPUs (Intel Xeon).", "Together these used 86 vCPU-minutes."]}}